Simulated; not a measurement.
{"formula": "RbKTiO3", "space_group": "P2_1/m", "property": "relaxed structure and formation energy", "method": {"name": "r²SCAN", "program": "dft", "known_error": "On oxides and halides in our tests, it missed measured formation enthalpies by 0.07 eV per atom and volumes by 1% on average. Its competing phases and elements may have used any of our builds. Put on one zero, their energies agreed within 0.13 meV per atom in nine of ten, but about one magnetic run in fifty ended in another state."}, "notes": ["A learned potential took the relaxation's first steps, and DFT finished it. No distortion of lower symmetry was looked for, except any that an order of spins or orbitals brings, so the crystal may be unstable against one.", "The hull is built from a list of measured and predicted phases of these elements, in the same method. Most of those were relaxed by a learned potential and then loosely by DFT, which in a few left the potential's cell as it was.", "In our tests the cohesive energies of 22 transition metals missed by 0.4 eV per atom on average, and a compound carries its elements' errors in proportion.", "A label such as O1 counts that element's sites, in the structure's order.", "The formation energy is relative to bcc Rb, bcc K, ω-Ti (lower in r²SCAN than its usual form) and O₂ molecules.", "Our list of phases has no other structure of this formula, so none was compared.", "In a wide-gap oxide of Ti, V, Nb, Ta, Mo or W, the gap in r²SCAN is typically 0 to 15% below the measured edge of absorption, by our tests."], "structure": {"cell": {"a": 6.155, "b": 5.481, "c": 6.333, "beta": 110.9}, "sites": [["Rb", "2e", 0.1939, 0.25, 0.0108], ["K", "2e", 0.5208, 0.25, 0.6849], ["Ti", "2e", 0.9224, 0.25, 0.4123], ["O", "2e", 0.6979, 0.25, 0.145], ["O", "4f", 0.1458, 0.0006, 0.4015]], "relaxed_in": "r²SCAN", "before_relaxation": {"source": "a calculated one from the Alexandria database", "space_group": "P2_1/m", "cell": {"a": 6.253, "b": 5.539, "c": 6.423, "beta": 111.06}, "sites": [["Rb", "2e", 0.1946, 0.25, 0.0099], ["K", "2e", 0.5215, 0.25, 0.6822], ["Ti", "2e", 0.923, 0.25, 0.4117], ["O", "2e", 0.6998, 0.25, 0.1447], ["O", "4f", 0.1456, 0.0005, 0.4027]]}}, "values": {"formation_energy_eV_per_atom": -2.641, "energy_above_hull_meV_per_atom": 0, "cohesive_energy_eV_per_atom": 5.11, "band_gap_eV": 4.06, "gap_is_direct": true, "least_direct_gap_eV": 4.06, "density_g_per_cm3": 3.67, "volume_Å3_per_atom": 16.63, "magnetic_order": "none", "dimensions_of_bonding": 3, "is_polar": false, "nearest_neighbours_Å": {"Ti–O": 1.76, "K–O": 2.68, "Rb–O": 2.91}, "neighbours": {"Rb": "8 O (7 at 2.91 to 3.06 and 1 at 3.45 Å) and 3 K (1 at 3.36 and 2 at 3.45 Å) [2 more O at 4.00 Å]", "K": "7 O (5 at 2.68 to 2.73 and 2 at 3.39 Å) and 3 Rb (1 at 3.36 and 2 at 3.45 Å) [1 more O at 3.94 Å]", "Ti": "5 O (1 at 1.76, 2 at 1.95 and 2 at 1.96 Å) [TiO₅ square pyramid]", "O1": "1 Ti at 1.76 Å, 3 K (1 at 2.72 and 2 at 3.39 Å) and 4 Rb (1 at 2.91, 2 at 3.06 and 1 at 3.45 Å)", "O2": "2 Ti at 1.95 and 1.96 Å (99° apart), 2 K at 2.68 and 2.73 Å and 2 Rb at 2.93 and 3.03 Å"}, "shortest_distances_of_other_pairs_Å": {"Ti–Ti": 2.98, "K–Ti": 3.47, "Rb–Ti": 3.51, "K–K": 3.55, "Rb–Rb": 3.6}, "lowest_mixture_of_other_formulas": [{"formula": "K2TiO3", "space_group": "Cmcm", "share_of_atoms": 0.5, "formation_energy_eV_per_atom": -2.655, "structure_is_from": "the Materials Project"}, {"formula": "Rb2TiO3", "space_group": "Cmcm", "share_of_atoms": 0.5, "formation_energy_eV_per_atom": -2.622, "structure_is_by_analogy": true}], "energy_above_that_mixture_meV_per_atom": -3}, "notes_on_the_results": {"notes": ["Through its 5 O, Ti shares edges with 2 Ti. That count leaves out Rb and K.", "The relaxed crystal is itself among the listed phases, one from Alexandria.", "No moments survive from a start with parallel spins.", "The band gap is direct, at the zone-boundary point k = (0.5, 0, −0.5). Here k is in the reciprocal axes of the conventional cell."]}, "run_times": {"relaxation_and_ground_state": ["The learned potential PET-MAD, first guess at the structure, which DFT may not use (12 atoms): 17 s on 4 vCPUs (Intel Xeon).", "r²SCAN single point, 2 runs (12 atoms): 9 s (200 k-points) and 15 s (60 k-points, spin-polarised) on 4 vCPUs.", "r²SCAN relaxation (12 atoms, 60 k-points, 5 steps): 6 s on 16 vCPUs (AMD EPYC).", "r²SCAN single point with band energies (12 atoms, 60 k-points, bands at 88 k-points): 12 s on 16 vCPUs (Intel Xeon).", "r²SCAN single point with band energies (12 atoms, 60 k-points, bands at 22 k-points): 6 s on 4 vCPUs (AMD EPYC).", "Together these used 7.9 vCPU-minutes."]}}